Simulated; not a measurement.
{"molecule": "FeS", "what": "The cross section and rate for the ionisation of iron monosulfide by electrons, with its polarisability, in the gas", "formula": "FeS", "about": "Each species is calculated as one molecule in vacuum, in its lowest form found. Molecules are chosen to fill series, and some have never been made.", "series": ["The ions of MS, in the gas"], "method": {"structure": "The lowest form found of the neutral, a quintet, from starts that the learned potential OrbMol-v2 proposed. It was relaxed in ωB97X-D3(BJ), in PySCF.", "cross_section": "The binary-encounter-Bethe (BEB) model of Kim and Rudd (Phys. Rev. A 50, 3954), a formula with no fitted constant, on the binding and kinetic energies of Hartree–Fock orbitals from PySCF 2.15.1. Those are in def2-TZVP. The level with the largest share (100%) of the orbital that ωB97X-D3(BJ)'s ion lacks is moved to ωB97M-V's vertical ionisation energy, as is any that lies above that, and the others keep Hartree–Fock's energies, which are often too deep. The rates depend strongly on those levels, so they're rougher than the peak. It's the total over all the ions that a collision gives, but leaves out excitation followed by autoionisation. Orbitals of like energies are listed together. Atoms beyond Ne have that basis uncontracted, and SBKJC core potentials, after Huo and Kim (Chem. Phys. Lett. 319, 576). Ionisation from those cores is left out.", "on_G₀W₀'s_levels": "The same sum, on ωB97X-D3(BJ)'s orbitals in that basis, with their binding energies from PySCF's G₀W₀ (density-fitted, by analytic continuation), and with no level moved. Each estimates a band of the photoelectron spectrum, without spin–orbit coupling, though beyond about 20 eV a real band often breaks up into satellites. Levels that DFT puts deeper than 40 eV only keep DFT's energies, and are marked so. A level's make-up is Löwdin's, in the free atoms' orbitals. Each spin has levels of its own, which only roughly stand for the ion's multiplets.", "dipole_and_polarisability": "ωB97M-V without its VV10 term, in PySCF, with all electrons in x2c-TZVPPall and diffuse functions. The polarisability is the electronic part alone, from the dipole in small static fields."}, "checks_against_measurements": ["On 1 measured peak cross section of a transition metal's compound, BEB on Hartree–Fock's levels is off by 0.30 Å² (2.0%), but that is too few to judge. BEB on G₀W₀'s levels is off by 9.7%.", "The rates, and the cross sections away from the peak, aren't checked.", "On 23 measured first photoelectron bands of transition metals' compounds (mostly closed shells), G₀W₀ is off by a mean of 0.25 eV (2.6%) and at most 0.7 eV, which passes the limit of 5% that was set beforehand. Their deeper levels aren't checked.", "On 16 measured polarisabilities (of hydrides, halides, three metallocenes and OsO4), ωB97M-V is off by a mean of 0.31 Å³ (3.6%), which passes the limit of 6% that was set beforehand, as do its trends. It had no case like this one, so this counts as unchecked."], "vertical_ionisation_energy_eV": {"ωB97M-V": 8.17, "PBE0-D3(BJ)": 8.09, "r²SCAN-D4": 8.06, "B2GP-PLYP-D3(BJ)": 7.68, "CCSD(T)": 7.97}, "Hartree–Fock_orbitals_[binding_eV,kinetic_eV,electrons]": [[8.8, 14.2, 1], [8.9, 21.8, 2], [9.5, 20.1, 2], [12.2, 25.9, 1], [13.4, 183.2, 1, "moved to the ionisation energy"], [17.3, 193.9, 1], [18.6, 197.2, 1], [18.8, 160.0, 1], [19.6, 195.2, 2], [22.9, 45.9, 1], [24.2, 14.8, 1], [69.7, 102.6, 3], [81.2, 105.0, 2], [83.4, 105.5, 1], [111.1, 55.8, 1], [121.5, 56.8, 1]], "BEB_cross_section_Å²": {"10 eV": 0.545, "12 eV": 1.7, "15 eV": 3.28, "20 eV": 5.11, "30 eV": 7.14, "50 eV": 8.28, "70 eV": 8.21, "100 eV": 7.68, "200 eV": 5.96, "500 eV": 3.56, "1000 eV": 2.2}, "its_peak": {"eV": 56, "Å²": 8.32}, "BEB_rate_coefficient_for_Maxwellian_electrons_m³_per_s": {"kT = 2 eV": {"value": 7.5e-16, "with_the_methods'_highest_and_lowest_ionisation_energies": [7.5e-16, 7.7e-16]}, "kT = 3 eV": {"value": 4.5e-15, "with_the_methods'_highest_and_lowest_ionisation_energies": [4.5e-15, 4.6e-15]}, "kT = 5 eV": {"value": 2.1e-14, "with_the_methods'_highest_and_lowest_ionisation_energies": [2.1e-14, 2.1e-14]}, "kT = 10 eV": {"value": 8.1e-14, "with_the_methods'_highest_and_lowest_ionisation_energies": [8.1e-14, 8.2e-14]}}, "on_G₀W₀'s_levels": {"G₀W₀_levels_[binding_eV,kinetic_eV,electrons,make-up]": [[8.3, 32.7, 2, "92% S 3p"], [8.5, 179.0, 1, "100% Fe 3d"], [8.6, 42.5, 2, "75% S 3p, 23% Fe 3d"], [9.4, 28.7, 1, "57% S 3p, 34% Fe 4s"], [9.9, 38.8, 1, "71% S 3p"], [10.9, 187.9, 1, "100% Fe 3d"], [11.9, 191.8, 1, "100% Fe 3d"], [12.4, 173.7, 3, "91% Fe 3d"], [19.0, 15.6, 1, "88% S 3s"], [19.4, 18.1, 1, "86% S 3s"], [61.5, 102.3, 3, "100% Fe 3p", "DFT's"], [65.9, 103.9, 2, "100% Fe 3p", "DFT's"], [67.3, 104.3, 1, "99% Fe 3p", "DFT's"], [97.0, 55.5, 1, "99% Fe 3s", "DFT's"], [101.5, 56.2, 1, "99% Fe 3s", "DFT's"]], "BEB_cross_section_Å²": {"10 eV": 0.662, "12 eV": 1.74, "15 eV": 3.25, "20 eV": 5.14, "30 eV": 7.43, "50 eV": 8.92, "70 eV": 9.08, "100 eV": 8.71, "200 eV": 7.01, "500 eV": 4.28, "1000 eV": 2.66}, "its_peak": {"eV": 65, "Å²": 9.09}, "BEB_rate_coefficient_for_Maxwellian_electrons_m³_per_s": {"kT = 2 eV": 8.1e-16, "kT = 3 eV": 4.6e-15, "kT = 5 eV": 2.2e-14, "kT = 10 eV": 8.4e-14}, "agreement": "Its first level, at 8.32 eV, is 2% above ωB97M-V's vertical ionisation energy. Its peak is 9% above that on Hartree–Fock's levels, and its rate at kT = 3 eV is 4% above theirs."}, "in_ωB97M-V": {"dipole_moment_D": 6.3, "mean_polarisability_Å³": 8.91}, "atoms_in_ωB97X-D3(BJ)_Å": "Fe 0.000 0.000 0.000; S -0.002 0.821 1.825", "run_times": ["ωB97X-D3(BJ) relaxations of a neutral species, with its vibrations, and its single points in four functionals and with spin–orbit coupling, and its ions at that structure, its Hartree–Fock orbitals and its dipole in small fields, in PySCF (2 atoms): 394 s on 4 vCPUs (AMD EPYC).", "ωB97X-D3(BJ) single points of a neutral and its cation, with the neutral's Hartree–Fock orbitals and G0W0 levels, in PySCF (2 atoms): 20 s on 4 vCPUs (AMD EPYC)."]}